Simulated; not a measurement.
{"formula": "FeTi6N4", "space_group": "Cmcm", "property": "plasma frequency and Fermi velocity", "method": {"name": "r²SCAN", "program": "The DFT code and BoltzTraP2 26.3.1", "known_error": "In our tests on 28 metals, its plasma frequencies missed the measured ones by 13% in the median and were mostly too high, most of all in the magnets Fe and FeSn, at 1.7 and 2.6 times the measured."}, "notes": ["BoltzTraP2 interpolated the bands from 2940 irreducible k-points. The sums over the Fermi surface are at 300 K, without spin–orbit coupling. The plasma frequency is Drude's, unscreened. All electrons are taken to have one mean free path λ, which isn't calculated. Correlations that make electrons heavier are left out."], "values": {"plasma_frequency_eV": 3.23, "rms_fermi_velocity_1e5_m_per_s": 3.24, "resistivity_times_mean_free_path_1e-16_ohm_m2": 16.2, "lowest_plasma_frequency_eV": 2.76, "highest_plasma_frequency_eV": 3.53, "resistivity_times_mean_free_path_along_best_axis_1e-16_ohm_m2": 14.0, "resistivity_times_mean_free_path_along_worst_axis_1e-16_ohm_m2": 21.9}, "structure": {"cell": {"a": 2.988, "b": 10.12, "c": 15.78}, "sites": [["Fe", "4c", 0, 0.1636, 0.25], ["Ti", "4a", 0, 0, 0], ["Ti", "4c", 0, 0.8442, 0.25], ["Ti", "8f", 0, 0.2758, 0.0814], ["Ti", "8f", 0, 0.4564, 0.6541], ["N", "8f", 0, 0.0924, 0.621], ["N", "8f", 0, 0.3618, 0.5395]], "relaxed_in": "r²SCAN", "starting_structure": "a calculated one from the Alexandria database"}, "ground_state": {"method": "r²SCAN", "program": "dft", "energy_above_hull_meV_per_atom": 43, "magnetic_order": "none"}, "notes_on_the_results": {"notes": ["The plasma frequency is 3.53 eV along a, 3.34 along b and 2.76 along c, with a root mean square of 3.23. On their own k-mesh, these sums have 0.41 states per eV and atom at the Fermi level.", "The resistivity times λ is 14.0 × 10⁻¹⁶ Ω m² along a, 14.7 along b and 21.9 along c, with a harmonic mean of 16.2."]}, "run_times": {"this_property": ["r²SCAN single point with band energies, 11 runs (22 atoms, 216 k-points): from 19 s (bands at 78 k-points) to 87 s (bands at 1,104 k-points) on 16 vCPUs (AMD EPYC), summing to 9.4 min.", "BoltzTraP2, band interpolation and Boltzmann transport, 5 runs (22 atoms, 9 bands): from 3 s (172 irreducible k-points) to 45 s (2,940 irreducible k-points) on 4 vCPUs, summing to 64 s.", "Together these used 2.6 vCPU-hours."]}}